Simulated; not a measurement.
{"material": "WSi₂ on 3C-SiC(110)", "family": "contacts to silicon carbide", "design": {"semiconductor": "3C-SiC", "face": "(110)", "contact": "WSi2"}, "name": "WSi₂ on 3C-SiC(110)", "semiconductor": "3C-SiC", "semiconductor_face": "(110)", "contact": "WSi2", "contact_structure": "MoSi₂ type", "contact_space_group": "I4/mmm", "spin": "none, so any magnetic order is left out", "terminating_element": null, "segregated_element": null, "method": "Periodic cells of alternating semiconductor and contact, each with two interfaces and its own orientation of the contact, which takes the strain. The learned potential PET-MAD chose each cell's endings and arrangement. Our DFT code then relaxed all but the semiconductor's middle in r²SCAN (PAW, 480 eV). A barrier joins r²SCAN's Fermi level to the bulk's HSE06 band edges through the electrostatic potential in that middle, with spin–orbit coupling in the valence edge. It and the interface energy are means of the cell's two interfaces. The interface energy is against the bulk semiconductor and the strained contact, whose strain energy is the learned potential's, at the chemical potentials given, which are in the middle of any range that is left free, and against the pure element for any added atoms. That with no reservoir has each cell at the potentials that favour it least, of those that the two crystals allow. A relaxation has settled once its forces are under 0.12 eV/Å and the next step promises under 0.03 eV, or once they are under 0.35 eV/Å and two steps have gained under 0.03 eV.", "check_against_measurements": {"summary": "This method failed its comparison with measurements on such contacts. Against 8 published barriers of cleanly laid or reacted contacts on bare 6H-SiC, it was 0.39 eV off (root mean square), and 0.18 eV too high on average. Seven more, on oxygen-covered 3C-SiC, were 0.71 eV too low. Over all 15, the difference between two contacts was 0.51 eV off, which is worse than the 0.41 eV of predicting none, and had the right sign in only 12 of 23 pairs that differ by 0.2 eV or more. Most compounds, and interface energies, are unchecked. The calculated gaps are 0.11 to 0.14 eV under the measured ones in Hara's thesis (Kyoto University). So these values are this method's, and aren't known to be a real contact's.", "properties": {}}, "notes": ["every interface is clean and at 0 K; the search lets the outer 3 to 4 Å of each crystal mix, which for a reactive metal can take up most or all of the contact, as that may be only 11 Å thick", "the search is short and can miss the lowest arrangement, and the barriers have no image lowering or band bending", "the k-mesh is shifted to leave out the zone's centre, so states at a band's very edge aren't sampled; a negative barrier means that the Fermi level lies in the band, and its size is rough", "VASP supplied the band edges' small steps from the k-mesh to the true extrema, and the spin–orbit shift"], "electron_barrier_eV": 0.85, "hole_barrier_eV": 1.37, "hse06_band_gap_eV": 2.22, "interface_energy_J_per_m2": 2.7, "interface_energy_with_no_reservoir_J_per_m2": 2.75, "values_are": "means over the cells", "cells_without_a_result": 0, "barrier_standard_error_eV": 0.29, "barrier_standard_error_is": "from these cells' scatter", "chemical_potentials_against_the_elements_eV": {"Si": -0.23, "C": -0.48, "W": -0.47}, "cells": [{"contact_face": "(101)", "contact_strains_percent": [3.2, -4.1], "area_angstrom2": 53.6, "formula": "C56Si96W20", "electron_barrier_eV": 1.14, "hole_barrier_eV": 1.08, "interface_energy_J_per_m2": 2.53, "k_mesh": [4, 4, 1], "largest_force_eV_per_angstrom": 0.025, "relaxation_settled": true, "thickest_mixed_layer_angstrom": 0.0, "contact_atoms": 60, "contact_atoms_over_3.6_angstrom_from_the_semiconductors": 40, "structure_from_the_learned_potential": {"lattice_angstrom": [[6.157, 0.0, 0.0], [0.0, 8.707, 0.0], [1.528, -1.875, 37.028]], "species": ["Si", "Si", "Si", "Si", "Si", "Si", "Si", "Si", "W", "W", "W", "W", "Si", "Si", "Si", "Si", "Si", "Si", "Si", "Si", "C", "C", "C", "C", "C", "C", "C", "C", "Si", "Si", "Si", "Si", "Si", "Si", "Si", "Si", "C", "C", "C", "C", "C", "C", "C", "C", "Si", "Si", "Si", "Si", "Si", "C", "Si", "C", "Si", "C", "Si", "C", "Si", "C", "Si", "C", "Si", "C", "Si", "C", "Si", "C", "Si", "C", "Si", "C", "Si", "C", "Si", "C", "Si", "C", "Si", "C", "Si", "C", "Si", "C", "Si", "C", "Si", "C", "Si", "C", "Si", "C", "Si", "C", "Si", "C", "Si", "C", "Si", "C", "Si", "C", "Si", "C", "Si", "C", "Si", "C", "Si", "C", "Si", "C", "Si", "C", "Si", "Si", "Si", "Si", "C", "C", "C", "C", "C", "C", "C", "C", "Si", "Si", "Si", "Si", "Si", "Si", "Si", "Si", "W", "W", "W", "W", "Si", "Si", "Si", "Si", "Si", "Si", "Si", "Si", "W", "W", "W", "W", "Si", "Si", "Si", "Si", "Si", "Si", "Si", "Si", "W", "W", "W", "W", "Si", "Si", "Si", "Si", "Si", "Si", "Si", "Si", "W", "W", "W", "W"], "cartesian_positions_angstrom": [[5.423, 2.445, -16.121], [2.345, 2.445, -16.121], [0.751, 6.799, -16.12], [3.83, 6.799, -16.12], [5.388, 8.681, -15.128], [2.309, 8.681, -15.128], [3.862, 4.327, -15.127], [0.784, 4.327, -15.127], [3.938, 1.826, -14.207], [0.86, 1.826, -14.207], [5.31, 6.18, -14.207], [2.231, 6.18, -14.207], [5.561, 3.739, -13.216], [0.605, 8.098, -13.215], [3.684, 8.098, -13.215], [2.483, 3.739, -13.216], [4.814, 6.506, -11.586], [4.42, 2.156, -11.586], [1.735, 6.506, -11.586], [1.34, 2.156, -11.586], [0.189, 7.604, -11.457], [3.268, 7.602, -11.456], [5.966, 3.252, -11.454], [2.887, 3.251, -11.454], [1.529, 1.078, -10.026], [4.606, 1.078, -10.025], [4.626, 5.432, -10.023], [1.549, 5.43, -10.022], [0.013, 0.007, -9.999], [3.091, 0.006, -9.999], [6.143, 4.361, -9.998], [3.065, 4.359, -9.997], [4.609, 6.535, -8.481], [1.548, 2.18, -8.482], [4.628, 2.181, -8.482], [1.529, 6.535, -8.482], [6.144, 7.622, -8.464], [0.013, 3.267, -8.463], [3.09, 3.265, -8.463], [3.065, 7.62, -8.464], [1.539, 1.089, -6.935], [4.618, 5.444, -6.935], [4.617, 1.091, -6.936], [1.54, 5.443, -6.936], [6.154, 0.001, -6.928], [0.002, 4.354, -6.928], [3.081, 4.354, -6.928], [3.077, 0.001, -6.929], [4.618, 6.532, -5.39], [3.078, 3.266, -5.388], [4.618, 2.177, -5.391], [3.079, 7.62, -5.388], [1.54, 6.53, -5.391], [6.157, 3.266, -5.388], [1.539, 2.177, -5.391], [6.158, 7.62, -5.388], [0.0, 0.0, -3.848], [4.618, 5.442, -3.848], [0.0, 4.354, -3.848], [4.618, 1.088, -3.848], [3.079, 0.0, -3.848], [1.539, 5.442, -3.848], [3.079, 4.354, -3.848], [1.539, 1.088, -3.848], [1.539, 2.177, -2.309], [0.0, 7.619, -2.309], [1.539, 6.531, -2.309], [0.0, 3.265, -2.309], [4.618, 2.177, -2.309], [3.079, 7.619, -2.309], [4.618, 6.531, -2.309], [3.079, 3.265, -2.309], [3.079, 4.354, -0.77], [1.539, 1.088, -0.77], [3.079, 0.0, -0.77], [1.539, 5.442, -0.77], [6.157, 4.354, -0.77], [4.618, 1.088, -0.77], [6.157, 0.0, -0.77], [4.618, 5.442, -0.77], [4.618, 6.531, 0.77], [3.079, 3.265, 0.77], [4.618, 2.177, 0.77], [3.079, 7.619, 0.77], [1.539, 6.531, 0.77], [0.0, 3.265, 0.77], [1.539, 2.177, 0.77], [0.0, 7.619, 0.77], [0.0, 0.0, 2.309], [4.618, 5.442, 2.309], [0.0, 4.354, 2.309], [4.618, 1.088, 2.309], [3.079, 0.0, 2.309], [1.539, 5.442, 2.309], [3.079, 4.354, 2.309], [1.539, 1.088, 2.309], [1.539, 2.177, 3.848], [0.0, 7.619, 3.848], [1.539, 6.531, 3.848], [0.0, 3.265, 3.848], [4.618, 2.177, 3.848], [3.079, 7.619, 3.848], [4.618, 6.531, 3.848], [3.079, 3.265, 3.848], [3.078, 4.354, 5.399], [1.545, 1.087, 5.379], [3.081, 0.001, 5.399], [1.535, 5.441, 5.379], [-0.0, 4.354, 5.399], [4.623, 1.087, 5.379], [0.002, 0.001, 5.398], [4.613, 5.44, 5.379], [4.609, 6.533, 6.912], [4.628, 2.18, 6.913], [1.55, 2.18, 6.912], [1.53, 6.534, 6.912], [3.099, 3.254, 6.943], [3.059, 7.608, 6.943], [6.138, 7.608, 6.942], [0.02, 3.254, 6.942], [1.602, 5.427, 8.4], [4.557, 1.074, 8.401], [4.68, 5.427, 8.4], [1.478, 1.074, 8.401], [6.123, 8.676, 8.526], [3.045, 8.677, 8.526], [3.113, 4.322, 8.527], [0.035, 4.322, 8.527], [4.062, 1.923, 10.003], [5.179, 6.274, 10.004], [0.984, 1.923, 10.003], [2.101, 6.274, 10.004], [0.644, 8.008, 11.027], [3.722, 8.008, 11.027], [2.439, 3.654, 11.028], [5.518, 3.654, 11.028], [0.769, 5.522, 11.917], [3.848, 5.522, 11.917], [5.39, 1.168, 11.918], [2.312, 1.168, 11.918], [5.35, 7.4, 12.94], [2.272, 7.4, 12.94], [0.809, 3.046, 12.942], [3.888, 3.046, 12.942], [0.77, 0.555, 13.958], [2.308, 4.909, 13.958], [3.848, 0.555, 13.958], [5.387, 4.909, 13.958], [0.764, 6.763, 14.927], [2.314, 2.409, 14.928], [3.843, 6.763, 14.927], [5.393, 2.409, 14.928], [0.772, 4.311, 15.923], [2.306, 8.664, 15.923], [3.85, 4.311, 15.923], [5.385, 8.664, 15.923], [0.77, 1.811, 16.924], [2.305, 6.164, 16.924], [3.848, 1.811, 16.924], [5.383, 6.164, 16.924], [0.77, 8.02, 17.917], [2.306, 3.666, 17.918], [3.848, 8.02, 17.917], [5.385, 3.666, 17.918], [0.764, 5.566, 18.916], [2.312, 1.212, 18.917], [3.843, 5.566, 18.916], [5.39, 1.212, 18.917], [0.766, 3.066, 19.89], [2.305, 7.419, 19.89], [3.845, 3.066, 19.89], [5.384, 7.419, 19.89]]}, "structure_relaxed_in_r2scan": {"lattice_angstrom": [[6.157, 0.0, 0.0], [0.0, 8.707, 0.0], [1.538, -1.889, 37.082]], "species": ["Si", "Si", "Si", "Si", "Si", "Si", "Si", "Si", "W", "W", "W", "W", "Si", "Si", "Si", "Si", "Si", "Si", "Si", "Si", "C", "C", "C", "C", "C", "C", "C", "C", "Si", "Si", "Si", "Si", "Si", "Si", "Si", "Si", "C", "C", "C", "C", "C", "C", "C", "C", "Si", "Si", "Si", "Si", "Si", "C", "Si", "C", "Si", "C", "Si", "C", "Si", "C", "Si", "C", "Si", "C", "Si", "C", "Si", "C", "Si", "C", "Si", "C", "Si", "C", "Si", "C", "Si", "C", "Si", "C", "Si", "C", "Si", "C", "Si", "C", "Si", "C", "Si", "C", "Si", "C", "Si", "C", "Si", "C", "Si", "C", "Si", "C", "Si", "C", "Si", "C", "Si", "C", "Si", "C", "Si", "C", "Si", "C", "Si", "C", "Si", "Si", "Si", "Si", "C", "C", "C", "C", "C", "C", "C", "C", "Si", "Si", "Si", "Si", "Si", "Si", "Si", "Si", "W", "W", "W", "W", "Si", "Si", "Si", "Si", "Si", "Si", "Si", "Si", "W", "W", "W", "W", "Si", "Si", "Si", "Si", "Si", "Si", "Si", "Si", "W", "W", "W", "W", "Si", "Si", "Si", "Si", "Si", "Si", "Si", "Si", "W", "W", "W", "W"], "cartesian_positions_angstrom": [[5.403, 2.469, -16.168], [2.325, 2.469, -16.168], [0.757, 6.822, -16.168], [3.836, 6.822, -16.168], [5.384, 8.672, -15.088], [2.305, 8.672, -15.088], [3.855, 4.319, -15.088], [0.776, 4.319, -15.088], [3.933, 1.802, -14.221], [0.854, 1.802, -14.221], [5.306, 6.155, -14.221], [2.228, 6.155, -14.221], [5.541, 3.676, -13.22], [0.619, 8.031, -13.22], [3.698, 8.031, -13.22], [2.462, 3.676, -13.22], [4.838, 6.501, -11.58], [4.399, 2.147, -11.58], [1.76, 6.501, -11.58], [1.32, 2.147, -11.58], [0.213, 7.604, -11.445], [3.292, 7.604, -11.445], [5.945, 3.25, -11.444], [2.866, 3.25, -11.444], [1.531, 1.078, -10.021], [4.61, 1.078, -10.021], [4.627, 5.433, -10.021], [1.548, 5.433, -10.021], [0.019, 0.005, -9.986], [3.098, 0.005, -9.986], [6.139, 4.36, -9.986], [3.061, 4.36, -9.986], [4.607, 6.536, -8.48], [1.551, 2.182, -8.48], [4.629, 2.182, -8.48], [1.529, 6.536, -8.48], [6.143, 7.619, -8.458], [0.015, 3.265, -8.459], [3.094, 3.266, -8.459], [3.065, 7.619, -8.458], [1.54, 1.089, -6.935], [4.618, 5.443, -6.935], [4.619, 1.09, -6.936], [1.539, 5.443, -6.936], [6.155, -0.0, -6.925], [0.003, 4.353, -6.926], [3.081, 4.354, -6.926], [3.076, 0.0, -6.925], [4.618, 6.531, -5.391], [3.078, 3.267, -5.387], [4.617, 2.177, -5.391], [3.079, 7.62, -5.387], [1.54, 6.53, -5.391], [6.157, 3.266, -5.386], [1.54, 2.177, -5.391], [6.158, 7.619, -5.386], [0.0, 0.0, -3.848], [4.618, 5.442, -3.848], [0.0, 4.354, -3.848], [4.618, 1.088, -3.848], [3.079, 0.0, -3.848], [1.539, 5.442, -3.848], [3.079, 4.354, -3.848], [1.539, 1.088, -3.848], [1.539, 2.177, -2.309], [0.0, 7.619, -2.309], [1.539, 6.531, -2.309], [0.0, 3.265, -2.309], [4.618, 2.177, -2.309], [3.079, 7.619, -2.309], [4.618, 6.531, -2.309], [3.079, 3.265, -2.309], [3.079, 4.354, -0.77], [1.539, 1.088, -0.77], [3.079, 0.0, -0.77], [1.539, 5.442, -0.77], [6.157, 4.354, -0.77], [4.618, 1.088, -0.77], [6.157, 0.0, -0.77], [4.618, 5.442, -0.77], [4.618, 6.531, 0.77], [3.079, 3.265, 0.77], [4.618, 2.177, 0.77], [3.079, 7.619, 0.77], [1.539, 6.531, 0.77], [0.0, 3.265, 0.77], [1.539, 2.177, 0.77], [0.0, 7.619, 0.77], [0.0, 0.0, 2.309], [4.618, 5.442, 2.309], [0.0, 4.354, 2.309], [4.618, 1.088, 2.309], [3.079, 0.0, 2.309], [1.539, 5.442, 2.309], [3.079, 4.354, 2.309], [1.539, 1.088, 2.309], [1.539, 2.177, 3.848], [0.0, 7.619, 3.848], [1.539, 6.531, 3.848], [0.0, 3.265, 3.848], [4.618, 2.177, 3.848], [3.079, 7.619, 3.848], [4.618, 6.531, 3.848], [3.079, 3.265, 3.848], [3.08, 4.359, 5.395], [1.543, 1.089, 5.378], [3.077, 0.005, 5.395], [1.536, 5.443, 5.378], [0.001, 4.358, 5.395], [4.621, 1.09, 5.378], [-0.002, 0.005, 5.395], [4.614, 5.443, 5.378], [4.601, 6.54, 6.904], [4.635, 2.186, 6.904], [1.556, 2.186, 6.904], [1.522, 6.539, 6.904], [3.106, 3.263, 6.939], [3.051, 7.616, 6.939], [6.13, 7.616, 6.939], [0.027, 3.263, 6.939], [1.587, 5.441, 8.397], [4.57, 1.087, 8.397], [4.665, 5.441, 8.397], [1.491, 1.087, 8.397], [6.138, 8.68, 8.518], [3.059, 8.68, 8.518], [3.098, 4.326, 8.518], [0.019, 4.326, 8.518], [4.048, 1.905, 10.007], [5.188, 6.258, 10.007], [0.97, 1.905, 10.007], [2.11, 6.258, 10.007], [0.65, 7.993, 11.04], [3.729, 7.993, 11.04], [2.43, 3.639, 11.04], [5.508, 3.639, 11.04], [0.774, 5.491, 11.894], [3.852, 5.491, 11.894], [5.384, 1.137, 11.894], [2.306, 1.137, 11.894], [5.36, 7.352, 13.003], [2.281, 7.352, 13.003], [0.799, 2.999, 13.003], [3.877, 2.999, 13.003], [0.77, 0.513, 13.964], [2.309, 4.866, 13.964], [3.849, 0.513, 13.964], [5.387, 4.866, 13.964], [0.765, 6.736, 14.969], [2.314, 2.383, 14.969], [3.843, 6.736, 14.969], [5.393, 2.383, 14.969], [0.773, 4.286, 15.954], [2.306, 8.639, 15.954], [3.851, 4.286, 15.954], [5.385, 8.639, 15.954], [0.77, 1.794, 16.957], [2.309, 6.147, 16.957], [3.849, 1.794, 16.957], [5.387, 6.147, 16.957], [0.772, 8.008, 17.954], [2.307, 3.654, 17.954], [3.851, 8.008, 17.954], [5.385, 3.654, 17.954], [0.764, 5.548, 18.942], [2.315, 1.194, 18.942], [3.842, 5.548, 18.942], [5.394, 1.194, 18.942], [0.774, 3.07, 19.943], [2.305, 7.424, 19.943], [3.853, 3.07, 19.943], [5.383, 7.424, 19.943]]}}, {"contact_face": "(101)", "contact_strains_percent": [2.9, -3.9], "area_angstrom2": 53.6, "formula": "C49Si84W16", "electron_barrier_eV": 0.56, "hole_barrier_eV": 1.66, "interface_energy_J_per_m2": 2.86, "rough_electron_barriers_at_the_semiconductors_upper_and_lower_faces_from_the_field_in_its_middle_eV": [0.64, 0.49], "k_mesh": [6, 4, 1], "largest_force_eV_per_angstrom": 0.105, "relaxation_settled": true, "thickest_mixed_layer_angstrom": 0.0, "contact_atoms": 52, "contact_atoms_over_3.6_angstrom_from_the_semiconductors": 33, "structure_from_the_learned_potential": {"lattice_angstrom": [[-6.157, 0.0, 0.0], [-3.079, -8.707, 0.0], [-3.015, -3.82, 32.489]], "species": ["Si", "Si", "Si", "Si", "W", "W", "W", "W", "Si", "Si", "Si", "Si", "Si", "C", "Si", "C", "Si", "Si", "Si", "C", "C", "Si", "C", "C", "Si", "C", "Si", "C", "C", "Si", "Si", "Si", "C", "Si", "C", "Si", "C", "Si", "C", "Si", "C", "Si", "C", "Si", "C", "Si", "C", "Si", "C", "Si", "C", "Si", "C", "Si", "C", "Si", "C", "Si", "C", "Si", "C", "Si", "C", "Si", "C", "Si", "C", "Si", "C", "Si", "C", "Si", "C", "Si", "C", "Si", "C", "Si", "C", "Si", "C", "Si", "C", "Si", "C", "Si", "C", "Si", "C", "Si", "C", "Si", "C", "Si", "C", "Si", "C", "Si", "C", "C", "Si", "Si", "C", "C", "C", "Si", "Si", "Si", "C", "C", "Si", "Si", "Si", "Si", "Si", "Si", "Si", "W", "W", "W", "W", "Si", "Si", "Si", "Si", "Si", "Si", "Si", "Si", "W", "W", "W", "W", "Si", "Si", "Si", "Si", "Si", "Si", "Si", "Si", "W", "W", "W", "W", "Si", "Si", "Si", "Si"], "cartesian_positions_angstrom": [[-1.352, -3.088, -12.948], [-2.894, -7.408, -12.789], [-5.176, -5.232, -12.774], [-3.732, -0.912, -12.71], [-6.731, -7.034, -11.942], [-2.822, -4.908, -11.931], [-1.417, -0.546, -11.863], [-5.27, -2.816, -11.737], [-4.413, -6.916, -10.838], [-1.559, -2.891, -10.632], [-6.427, -4.942, -10.491], [-5.797, -0.422, -10.159], [-3.037, -0.19, -10.025], [-7.592, -7.768, -10.001], [-3.586, -4.125, -9.791], [-6.229, -5.435, -8.577], [-7.743, -6.568, -8.547], [-4.641, -6.477, -8.504], [-4.516, -2.238, -8.456], [-6.075, -1.162, -8.445], [-3.121, -5.386, -8.417], [-1.498, -2.164, -8.39], [-3.019, -1.099, -8.394], [-4.614, -7.617, -6.975], [-6.168, -4.37, -6.982], [-7.709, -7.6, -6.946], [-9.218, -8.712, -6.948], [-1.535, -3.284, -6.911], [-4.615, -3.298, -6.909], [-6.165, -8.681, -6.915], [-3.076, -4.364, -6.873], [-7.694, -6.533, -5.39], [-6.16, -1.08, -5.395], [-4.614, -6.533, -5.397], [-3.083, -1.083, -5.389], [-4.626, -2.175, -5.386], [-6.155, -5.448, -5.419], [-1.538, -2.171, -5.379], [-3.074, -5.455, -5.363], [-6.157, -4.354, -3.848], [-7.696, -7.619, -3.848], [-3.079, -4.354, -3.848], [-4.618, -7.619, -3.848], [-3.079, 0.0, -3.848], [-4.618, -3.265, -3.848], [0.0, 0.0, -3.848], [-1.539, -3.265, -3.848], [-4.618, -2.177, -2.309], [-6.157, -5.442, -2.309], [-1.539, -2.177, -2.309], [-3.079, -5.442, -2.309], [-4.618, -6.531, -2.309], [-3.079, -1.088, -2.309], [-7.696, -6.531, -2.309], [-6.157, -1.088, -2.309], [-3.079, 0.0, -0.77], [-4.618, -3.265, -0.77], [0.0, 0.0, -0.77], [-1.539, -3.265, -0.77], [-3.079, -4.354, -0.77], [-4.618, -7.619, -0.77], [-6.157, -4.354, -0.77], [-7.696, -7.619, -0.77], [-4.618, -6.531, 0.77], [-3.079, -1.088, 0.77], [-7.696, -6.531, 0.77], [-6.157, -1.088, 0.77], [-1.539, -2.177, 0.77], [-3.079, -5.442, 0.77], [-4.618, -2.177, 0.77], [-6.157, -5.442, 0.77], [-3.079, -4.354, 2.309], [-4.618, -7.619, 2.309], [-6.157, -4.354, 2.309], [-7.696, -7.619, 2.309], [0.0, 0.0, 2.309], [-1.539, -3.265, 2.309], [-3.079, 0.0, 2.309], [-4.618, -3.265, 2.309], [-1.539, -2.177, 3.848], [-3.079, -5.442, 3.848], [-4.618, -2.177, 3.848], [-6.157, -5.442, 3.848], [-7.696, -6.531, 3.848], [-6.157, -1.088, 3.848], [-4.618, -6.531, 3.848], [-3.079, -1.088, 3.848], [-0.006, 0.013, 5.359], [-1.544, -3.282, 5.424], [-3.071, 0.013, 5.39], [-4.614, -3.29, 5.346], [-6.155, -4.366, 5.391], [-7.7, -7.605, 5.385], [-3.083, -4.366, 5.42], [-4.613, -7.601, 5.41], [-4.606, -2.184, 6.832], [-6.157, -1.126, 6.828], [-7.725, -6.492, 6.912], [-3.077, -1.098, 6.928], [-6.149, -5.469, 6.951], [-4.604, -6.547, 6.997], [-1.533, -2.194, 6.979], [-3.098, -5.41, 7.038], [-7.753, -7.613, 8.369], [-4.612, -3.196, 8.367], [-6.114, -0.112, 8.373], [-6.222, -8.701, 8.442], [-6.087, -4.359, 8.459], [-4.598, -7.745, 8.5], [-1.476, -3.271, 8.583], [-3.073, -4.285, 8.676], [-5.201, -1.922, 9.618], [-8.019, -6.797, 10.009], [-4.366, -7.292, 10.349], [-1.352, -2.951, 10.542], [-5.388, -5.076, 10.637], [-3.431, -0.788, 10.726], [-2.907, -5.045, 11.485], [-6.554, -7.155, 11.86], [-1.283, -0.697, 11.881], [-5.189, -2.799, 11.864], [-2.829, -2.556, 12.653], [-5.099, -0.286, 12.678], [-6.729, -4.664, 12.668], [-4.279, -6.866, 12.821], [-2.812, -0.058, 13.741], [-8.19, -6.529, 13.673], [-4.37, -4.383, 13.676], [-6.686, -2.204, 13.749], [-2.071, -4.092, 14.691], [-4.359, -1.898, 14.733], [-3.576, -8.422, 14.738], [-5.89, -6.236, 14.739], [-3.579, -5.951, 15.707], [-5.895, -3.783, 15.706], [-2.043, -1.603, 15.72], [-7.422, -8.129, 15.7], [-5.138, -7.791, 16.696], [-7.44, -5.616, 16.708], [-3.589, -3.45, 16.7], [-5.885, -1.274, 16.683], [-1.278, -3.16, 17.68], [-3.576, -0.972, 17.675], [-2.796, -7.488, 17.671], [-5.133, -5.322, 17.697], [-2.808, -5.042, 18.742], [-5.119, -2.847, 18.67], [-1.239, -0.673, 18.643], [-6.692, -7.188, 18.759]]}, "structure_relaxed_in_r2scan": {"lattice_angstrom": [[-6.157, 0.0, 0.0], [-3.079, -8.707, 0.0], [-3.024, -3.82, 32.527]], "species": ["Si", "Si", "Si", "Si", "W", "W", "W", "W", "Si", "Si", "Si", "Si", "Si", "C", "Si", "C", "Si", "Si", "Si", "C", "C", "Si", "C", "C", "Si", "C", "Si", "C", "C", "Si", "Si", "Si", "C", "Si", "C", "Si", "C", "Si", "C", "Si", "C", "Si", "C", "Si", "C", "Si", "C", "Si", "C", "Si", "C", "Si", "C", "Si", "C", "Si", "C", "Si", "C", "Si", "C", "Si", "C", "Si", "C", "Si", "C", "Si", "C", "Si", "C", "Si", "C", "Si", "C", "Si", "C", "Si", "C", "Si", "C", "Si", "C", "Si", "C", "Si", "C", "Si", "C", "Si", "C", "Si", "C", "Si", "C", "Si", "C", "Si", "C", "C", "Si", "Si", "C", "C", "C", "Si", "Si", "Si", "C", "C", "Si", "Si", "Si", "Si", "Si", "Si", "Si", "W", "W", "W", "W", "Si", "Si", "Si", "Si", "Si", "Si", "Si", "Si", "W", "W", "W", "W", "Si", "Si", "Si", "Si", "Si", "Si", "Si", "Si", "W", "W", "W", "W", "Si", "Si", "Si", "Si"], "cartesian_positions_angstrom": [[-1.303, -3.097, -12.976], [-2.853, -7.431, -12.784], [-5.16, -5.216, -12.792], [-3.728, -0.872, -12.723], [-6.712, -7.014, -11.949], [-2.811, -4.905, -11.944], [-1.404, -0.553, -11.888], [-5.24, -2.8, -11.727], [-4.418, -6.938, -10.825], [-1.542, -2.898, -10.666], [-6.42, -4.958, -10.483], [-5.805, -0.424, -10.174], [-3.056, -0.233, -10.041], [-7.584, -7.784, -10.015], [-3.561, -4.144, -9.796], [-6.236, -5.429, -8.564], [-7.731, -6.585, -8.555], [-4.652, -6.489, -8.493], [-4.529, -2.213, -8.452], [-6.095, -1.155, -8.444], [-3.118, -5.391, -8.422], [-1.516, -2.166, -8.394], [-3.019, -1.091, -8.389], [-4.616, -7.616, -6.958], [-6.177, -4.37, -6.981], [-7.712, -7.602, -6.945], [-9.225, -8.711, -6.948], [-1.539, -3.282, -6.903], [-4.617, -3.296, -6.912], [-6.164, -8.68, -6.916], [-3.074, -4.364, -6.876], [-7.697, -6.534, -5.393], [-6.162, -1.079, -5.392], [-4.615, -6.532, -5.396], [-3.084, -1.082, -5.386], [-4.627, -2.174, -5.387], [-6.156, -5.446, -5.412], [-1.539, -2.17, -5.381], [-3.075, -5.452, -5.362], [-6.157, -4.354, -3.848], [-7.696, -7.619, -3.848], [-3.079, -4.354, -3.848], [-4.618, -7.619, -3.848], [-3.079, 0.0, -3.848], [-4.618, -3.265, -3.848], [0.0, 0.0, -3.848], [-1.539, -3.265, -3.848], [-4.618, -2.177, -2.309], [-6.157, -5.442, -2.309], [-1.539, -2.177, -2.309], [-3.079, -5.442, -2.309], [-4.618, -6.531, -2.309], [-3.079, -1.088, -2.309], [-7.696, -6.531, -2.309], [-6.157, -1.088, -2.309], [-3.079, 0.0, -0.77], [-4.618, -3.265, -0.77], [0.0, 0.0, -0.77], [-1.539, -3.265, -0.77], [-3.079, -4.354, -0.77], [-4.618, -7.619, -0.77], [-6.157, -4.354, -0.77], [-7.696, -7.619, -0.77], [-4.618, -6.531, 0.77], [-3.079, -1.088, 0.77], [-7.696, -6.531, 0.77], [-6.157, -1.088, 0.77], [-1.539, -2.177, 0.77], [-3.079, -5.442, 0.77], [-4.618, -2.177, 0.77], [-6.157, -5.442, 0.77], [-3.079, -4.354, 2.309], [-4.618, -7.619, 2.309], [-6.157, -4.354, 2.309], [-7.696, -7.619, 2.309], [0.0, 0.0, 2.309], [-1.539, -3.265, 2.309], [-3.079, 0.0, 2.309], [-4.618, -3.265, 2.309], [-1.539, -2.177, 3.848], [-3.079, -5.442, 3.848], [-4.618, -2.177, 3.848], [-6.157, -5.442, 3.848], [-7.696, -6.531, 3.848], [-6.157, -1.088, 3.848], [-4.618, -6.531, 3.848], [-3.079, -1.088, 3.848], [-0.008, 0.014, 5.356], [-1.547, -3.281, 5.42], [-3.072, 0.017, 5.389], [-4.618, -3.288, 5.342], [-6.158, -4.367, 5.395], [-7.702, -7.602, 5.387], [-3.089, -4.366, 5.424], [-4.614, -7.599, 5.402], [-4.608, -2.186, 6.826], [-6.157, -1.12, 6.817], [-7.735, -6.49, 6.922], [-3.083, -1.096, 6.915], [-6.156, -5.466, 6.948], [-4.613, -6.55, 6.993], [-1.533, -2.185, 6.973], [-3.106, -5.408, 7.038], [-7.766, -7.605, 8.388], [-4.607, -3.198, 8.357], [-6.126, -0.123, 8.371], [-6.236, -8.714, 8.445], [-6.092, -4.358, 8.464], [-4.615, -7.753, 8.487], [-1.478, -3.248, 8.582], [-3.067, -4.28, 8.691], [-5.165, -1.934, 9.6], [-8.014, -6.842, 10.052], [-4.389, -7.351, 10.354], [-1.35, -2.898, 10.55], [-5.372, -5.083, 10.637], [-3.428, -0.761, 10.738], [-2.899, -5.047, 11.465], [-6.538, -7.16, 11.898], [-1.276, -0.697, 11.892], [-5.169, -2.784, 11.858], [-2.836, -2.539, 12.668], [-5.12, -0.285, 12.68], [-6.722, -4.671, 12.657], [-4.271, -6.87, 12.833], [-2.809, -0.072, 13.762], [-8.178, -6.535, 13.689], [-4.37, -4.389, 13.672], [-6.68, -2.216, 13.759], [-2.065, -4.093, 14.7], [-4.356, -1.895, 14.751], [-3.567, -8.42, 14.763], [-5.88, -6.236, 14.754], [-3.576, -5.939, 15.725], [-5.892, -3.777, 15.706], [-2.038, -1.601, 15.732], [-7.413, -8.123, 15.721], [-5.124, -7.794, 16.716], [-7.432, -5.613, 16.724], [-3.59, -3.44, 16.715], [-5.874, -1.269, 16.713], [-1.269, -3.159, 17.688], [-3.556, -0.968, 17.695], [-2.781, -7.486, 17.685], [-5.125, -5.315, 17.72], [-2.796, -5.029, 18.743], [-5.106, -2.825, 18.71], [-1.22, -0.666, 18.672], [-6.683, -7.156, 18.8]]}}], "notes_on_the_results": {"notes": ["the search could add or remove atoms at the chemical potentials given, as if from a reservoir, and the interface energy includes what that gained; had the two crystals been their only source, with pure elements left over, the same cells would give 2.75 J/m², or less if those elements reacted in turn"]}, "run_times": ["structure search with the learned potential PET-MAD, 2 runs (149 to 172 atoms): 1,200 to 1,226 s each on 16 vCPUs (AMD EPYC).", "r²SCAN relaxation in our DFT code, 2 runs (149 to 172 atoms): 52 to 180 s each on 16 vCPUs (AMD EPYC).", "r²SCAN single point in our DFT code (172 atoms): 401 s on 16 vCPUs (Intel Xeon).", "r²SCAN single point in our DFT code (149 atoms): 119 s on 16 vCPUs (Intel Xeon)."]}